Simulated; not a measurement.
{"formula": "FeAlW2O8", "space_group": "P-1", "property": "Bader charges", "method": {"name": "r²SCAN+U (U = 2.5 eV on Fe and 3 eV on W), with Bader's analysis of the density", "program": "our DFT code", "known_error": "In our tests on over 100 crystals, our DFT code's and VASP's mean charges of an element differed by 0.01 e in the median, and by about 0.3 e at most, in perchlorates, where our DFT code's match a calculation with all the electrons."}, "notes": ["Sites are numbered by element in the order of the structure's list, and are given only where an element's atoms differ by 0.05 e or more.", "A Bader charge is not an oxidation state: in a salt it's usually smaller, and in an alloy it also counts how the atoms share the space.", "Our own script averages the atoms' charges, and gives any maximum of the density on a bond between two like atoms of a non-metal or metalloid to those atoms.", "The values leave out spin–orbit coupling.", "The remaining notes are on the crystal's structure and ground state.", "The gap in r²SCAN+U may be too narrow, but a U on Mo or W can also open a gap in a crystal that is really a metal.", "The magnetic orders were compared without spin–orbit coupling, which is strong on W, and can change which is lowest.", "r²SCAN+U can choose the wrong magnetic order, or give one to a crystal that really has none.", "With a U, an order of the d orbitals can distort a crystal far more than it really does."], "caution": "The crystal's structure or ground state is in some doubt; see the notes after the results.", "structure": {"cell": {"a": 5.024, "b": 5.481, "c": 9.075, "alpha": 89.91, "beta": 89.42, "gamma": 88.92}, "sites": [["Fe", "2i", 0.2389, 0.3471, 0.249], ["Al", "2i", 0.2458, 0.3412, 0.7486], ["W", "2i", 0.2553, 0.8311, 0.4993], ["W", "2i", 0.2577, 0.8322, 0.0006], ["O", "2i", 0.0719, 0.6328, 0.1409], ["O", "2i", 0.088, 0.1213, 0.1088], ["O", "2i", 0.0944, 0.1162, 0.6129], ["O", "2i", 0.0965, 0.6059, 0.636], ["O", "2i", 0.3978, 0.6137, 0.8667], ["O", "2i", 0.4163, 0.1227, 0.8806], ["O", "2i", 0.4225, 0.1235, 0.3857], ["O", "2i", 0.4272, 0.6376, 0.3613]], "relaxed_in": "r²SCAN+U (U = 2.5 eV on Fe and 3 eV on W)", "starting_structure": "a calculated one from the Materials Project"}, "values": {"mean_charges_e": {"Fe": 1.92, "Al": 2.6, "W": 2.91, "O": -1.29}, "charges_of_unlike_sites_e": {"O1": -1.33, "O2": -1.24, "O3": -1.36, "O4": -1.31, "O5": -1.27, "O6": -1.34, "O7": -1.21, "O8": -1.29}, "mean_basin_volumes_Å3": {"Fe": 7.7, "Al": 3.3, "W": 9.6, "O": 11.8}}, "ground_state": {"method": "r²SCAN+U", "program": "our DFT code", "energy_above_hull_meV_per_atom": 74, "magnetic_order": "antiferromagnetic"}, "notes_on_the_results": {"notes": ["The remaining notes are on the crystal's structure and ground state.", "The crystal's relaxation began in space group P2/c with 24 atoms in the primitive cell, and didn't keep that symmetry.", "A U works against bonds between atoms of Mo or W, and favours moments in their place. In this crystal, atoms of Mo or W have moments, and their polyhedra share edges or faces. Not all such neighbours really bond. But if these do, their moments, their couplings and the gap may be false, and a form with shorter bonds may be more stable. An oxide may also seem much more stable than it is: of 36 with such moments, the U lowered the energy above the hull in 28, and by over 100 meV per atom in 11."]}, "run_times": {"this_property": ["Our DFT code, r²SCAN+U single point with Bader charges (48 atoms, 96 k-points, spin-polarised): 2.0 min on 16 vCPUs (AMD EPYC)."]}}